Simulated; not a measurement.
{"formula": "Y8ZnAl2", "space_group": "C2/m", "property": "Bader charges", "method": {"name": "r²SCAN, with Bader's analysis of the density", "program": "our DFT code", "known_error": "In our tests on over 100 crystals, our DFT code's and VASP's mean charges of an element differed by 0.01 e in the median, and by about 0.3 e at most, in perchlorates, where our DFT code's match a calculation with all the electrons."}, "notes": ["Sites are numbered by element in the order of the structure's list, and are given only where an element's atoms differ by 0.05 e or more.", "A Bader charge is not an oxidation state: in a salt it's usually smaller, and in an alloy it also counts how the atoms share the space.", "Our own script averages the atoms' charges, and gives any maximum of the density on a bond between two like atoms of a non-metal or metalloid to those atoms.", "Electrons between the atoms, as in an electride, count as an atom's unless the density has a maximum there."], "caution": "The crystal's structure or ground state is in some doubt; see the notes after the results.", "structure": {"cell": {"a": 18.628, "b": 5.073, "c": 6.745, "beta": 104.91}, "sites": [["Y", "4i", 0.0928, 0, 0.4612], ["Y", "4i", 0.1561, 0, 0.9729], ["Y", "4i", 0.2924, 0, 0.6944], ["Y", "4i", 0.4778, 0, 0.22], ["Zn", "2a", 0, 0, 0], ["Al", "4i", 0.3154, 0, 0.2586]], "relaxed_in": "r²SCAN", "starting_structure": "a calculated one from the Alexandria database"}, "values": {"mean_charges_e": {"Y": 0.97, "Zn": -2.62, "Al": -2.57}, "charges_of_unlike_sites_e": {"Y1": 0.96, "Y2": 1.02, "Y3": 1.09, "Y4": 0.81}, "mean_basin_volumes_Å3": {"Y": 23.2, "Zn": 39.3, "Al": 41.4}}, "ground_state": {"method": "r²SCAN", "program": "our DFT code", "energy_above_hull_meV_per_atom": 51, "magnetic_order": "ferromagnetic", "kind_of_order_is_decided_in_this_method": false}, "notes_on_the_results": {"notes": ["The remaining notes are on the crystal's structure and ground state.", "The magnetic order is undecided, since the lowest states are too close to rank with confidence. DFT often gives a metal weak moments that the real one lacks, so this one's may not be real."]}, "run_times": {"this_property": ["Our DFT code, r²SCAN single point with Bader charges (11 atoms, 336 k-points, spin-polarised): 73 s on 16 vCPUs (AMD EPYC)."]}}